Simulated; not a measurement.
{"formula": "RuIrGaSi", "space_group": "F-43m", "property": "optical response and colour of a metal", "method": {"name": "r²SCAN", "program": "dft", "known_error": "In our tests on 21 metals, its reflectance near 633 nm missed the measured one by 4 percentage points in the median, but by 19 to 28 in copper, TiN and AuAl₂, and in an earlier test by 38 in VN."}, "notes": ["The spectrum is that of independent particles, without local fields or spin–orbit coupling. The free electrons' damping isn't calculated, but taken as 0.1 eV. The transitions between bands are smeared by 0.1 eV, and their lifetimes, which would smooth peaks and dips, are left out.", "A reflectance is a flat surface's at normal incidence, and the colour is that of its mirror reflection in daylight. They and ε are means over polarisations. The film is free-standing and has that mean ε, and the sunlight is AM1.5G. The sphere is far smaller than the wavelength, and a value for a range is a mean over photon energy. The dip is the lowest clear local minimum from 390 to 750 nm, and its place is only rough.", "The lowest plasmon is taken as the first energy at which ε₁ rises through zero with an ε₂ under 2, or under 5 if that zero is sharp. The strongest peak of energy loss can lie far higher. Over 8 eV ε₁ often grazes zero, so the plasmon can be many eV wide, and another zero could have counted. Its energy hasn't been tested against measurement."], "structure": {"cell": {"a": 5.941}, "sites": [["Ru", "4a", 0, 0, 0], ["Ir", "4b", 0.5, 0.5, 0.5], ["Ga", "4c", 0.25, 0.25, 0.25], ["Si", "4d", 0.75, 0.75, 0.75]], "relaxed_in": "r²SCAN", "starting_structure": "a calculated one from the Alexandria database"}, "values": {"unscreened_plasma_energy_of_free_electrons_eV": 4.39, "lowest_plasmon_eV": 20.06, "interband_onset_eV": null, "reflectance_percent": {"450 nm": 43, "550 nm": 43, "633 nm": 45, "650 nm": 46}, "permittivity_at_633_nm": {"ε1": 3.9, "ε2": 15}, "dip_in_reflectance": {"wavelength_nm": 540, "reflectance_percent": 42}, "interband_ε2": {"0.5 eV": 44, "0.75 eV": 24, "1 eV": 23, "1.25 eV": 21, "1.5 eV": 18, "2 eV": 14, "3 eV": 16, "5 eV": 8.7}, "colour_CIELAB": {"L*": 72, "a*": 2, "b*": 0, "C*": 2}, "sunlight_absorbed_by_an_opaque_piece_percent": 47, "daylight_through_a_10_nm_film_percent": 31, "absorption_of_a_small_sphere_in_water_um2_per_um3": {"400 to 700 nm": 13, "700 to 1350 nm": 6.9}, "mean_interband_ε2_from_800_to_2500_nm": 24}, "ground_state": {"method": "r²SCAN", "program": "dft", "energy_above_hull_meV_per_atom": 74, "magnetic_order": "none"}, "notes_on_the_results": {"notes": ["The mean ε₁ first rises through zero at 1.48 eV, but with an ε₂ of 19 that is too damped to count as a plasmon. The lowest zero that is sharp, or has little loss, is the plasmon at 20.06 eV.", "Up to 8 eV, the mean ε₂ of the transitions between bands has a local peak of 20 at 3.9 eV. It is already over 1 at 0.3 eV, the lowest energy that is looked at, so no onset is given. A clear window, in which it stays under 1 just above the plasmon, is looked for only where the plasmon lies under 5 eV.", "Between 0.5 and 5 eV, a small sphere of it in water absorbs with its most prominent peak at 3.40 eV, where its cross-section for each volume is 26 μm² per μm³ and ε is 2.0 + 11i. By 5 eV that cross-section has risen further, to 50. The sphere's plasmon needs ε₁ near −3.5 and a small ε₂."]}, "run_times": {"this_property": ["r²SCAN single point with independent-particle optics (4 atoms, 10×10×10 k-mesh, 54 bands, k·p interpolation between the k-points): 18 s on 4 vCPUs (AMD EPYC)."]}}